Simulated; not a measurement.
{"material": "amorphous SiO₂/largely crystalline HfO₂ with an oxide layer of 75% Ge and 25% Dy", "family": "dipole layers between amorphous silica and largely crystalline hafnia", "design": {"dopant": "Dy", "codopant": "Ge", "share": 75}, "added_cations_1e14_per_cm2": {"Dy": 1.81, "Ge": 5.44}, "method": "Learned potentials made this structure. NEP89 quenched the two films, and PET-MAD relaxed them, and then, with every mass set to 25 u, melted the middle of the stack at 5000 K, held it at 3200 K for 4.5 ps, cooled it to 1400 K in 9 ps and then to 100 K, and relaxed it. r²SCAN in our DFT code at 500 eV (PAW, Γ point, dipole correction) then relaxed it for up to 12 steps, towards 0.12 eV/Å. Atoms tagged 0 stayed where the potentials put them, and those tagged 2 moved as one body. The undoped stacks' and crystalline oxides' values were calculated beforehand in our DFT code, with the same PAW files. A threshold shift is the vacuum step of a blank, which is the same stack with a layer of HfO₂, less this stack's. The learned potential is poor for open 4f shells, so it melted Y in place of Dy, and only the DFT relaxation tells the two apart. There Dy is trivalent, with its 4f electrons held in the core, so their levels are left out of the gap.", "check_against_measurements": "This method missed its check: for six elements, differences between mean shifts were 0.32 V off, where 0.25 was allowed and predicting no change gives 0.44. That supports a large change's direction, and not its size. The other quantities are unchecked. Measured with Dy alone, in other stacks: about −0.25 V from a 1 nm cap, of which an unknown share reached the interface (Van Elshocht et al., Journal of Vacuum Science and Technology B 27, 209, 2009). No measured shift was compared for Ge.", "limits": "There is no silicon channel, gate metal or fixed charge, and the layer was put at the interface by hand. The potentials have no explicit long-range electrostatics. PET-MAD's energies favour large dipoles more than r²SCAN's do, so it probably exaggerates differences between layers. The slab's free faces can set its gap. The melt's height is fixed by an assumed volume for each oxide, which the added thickness mostly repeats.", "note": "This is one small glass. Its step scatters from glass to glass by 0.6 to 1.2 V, depending on the layer, so only the mean of many is a prediction. A state's shares are as our DFT code divides it among the atoms, and another division would give other shares.", "caution": "Some of these results are doubtful; see the notes after them.", "zero_of_the_shifts": "The blank only adds HfO₂ to HfO₂, which should shift nothing, yet its vacuum step lies 0.26 ± 0.05 V from that of the stack with no layer, for an unknown cause. So the zero of these shifts is unsure by about that much, and those from the blank were mostly more negative than the measured ones. This layer's mean shift is negative from the blank and positive from the stack with no layer, so the calculation doesn't show which way it moves a threshold.", "threshold_shift_of_all_cells_V": {"mean": -0.14, "standard_error": 0.072, "cells": 127, "mean_from_the_stack_with_no_layer": 0.128}, "r2SCAN": {"vacuum_step_hafnia_less_silica_eV": -2.251, "slab_gap_eV": 3.468, "highest_filled_state_shares": {"O": 0.95, "Si": 0.02, "Hf": 0.0, "Ge": 0.01, "Dy": 0.01}, "lowest_empty_state_shares": {"O": 0.4, "Si": 0.0, "Hf": 0.6, "Ge": 0.0, "Dy": 0.0}, "threshold_shift_V": 1.283, "largest_force_left_eV_per_angstrom": 0.184, "dopants": {"Dy": {"effective_coordination_number": 5.05, "oxygen_bond_angstrom": 2.252, "share_of_its_oxygens_on_Si": 0.18, "share_of_its_oxygens_on_Hf": 0.73}, "Ge": {"effective_coordination_number": 4.1, "oxygen_bond_angstrom": 1.765, "share_of_its_oxygens_on_Si": 0.14, "share_of_its_oxygens_on_Hf": 0.68}}, "Si_O_Si_bridges": 43, "oxygens_on_one_Si": 10, "O_O_bonds": 0}, "structure_from_the_learned_potentials": {"cell_angstrom": [10.5, 10.5, 29.0], "elements": "O O O Si O O Si O O Si Si Si O O Si Si O Si O Si O Si Si Si O O Si O Si O O O Si Si O O Si O O Si O O Si O O O O O O O O O O Si O Si Si O O Si O O O O O O O O Si O O O O Hf Hf O O O O O O O O Hf Hf O O Hf O O O Hf O O O O Hf Hf O O O O Hf O Hf O O O Hf O Hf Hf O O O O O Hf Hf Hf O O O Hf Hf O O Hf O Hf O O O Hf O Hf O O O O Hf O Hf O O O O O O O O Ge O Dy O Ge O O O O O Ge Dy Ge Ge Ge O", "tags": "01101111001111000100001000001101110101111011110100001100111001111000101021211221222121121211111111222211122221221211122112212211122222112112221111111111111111111111111", "positions_angstrom": [[9.99, 1.163, 5.257], [5.0, 10.018, 10.149], [9.147, 9.281, 12.915], [6.334, 0.602, 7.047], [10.46, 8.29, 9.171], [7.609, 5.49, 12.901], [8.629, 5.505, 11.679], [0.395, 0.191, 9.609], [8.33, 4.993, 7.75], [7.31, 4.896, 9.014], [0.572, 1.742, 9.135], [4.235, 8.63, 9.725], [0.747, 8.695, 11.549], [10.298, 2.77, 10.15], [10.016, 8.405, 7.638], [2.273, 7.023, 6.867], [2.165, 5.665, 5.969], [10.016, 8.001, 12.38], [5.89, 4.426, 8.333], [10.462, 2.546, 6.046], [2.137, 4.033, 8.038], [7.879, 7.685, 5.824], [5.098, 5.807, 10.324], [8.198, 4.75, 6.133], [9.816, 9.944, 7.137], [5.176, 10.099, 6.495], [4.969, 8.501, 6.717], [7.59, 0.715, 6.028], [7.562, 9.595, 12.744], [10.025, 4.665, 12.132], [8.616, 7.689, 7.261], [1.391, 3.545, 14.15], [0.445, 4.05, 10.925], [1.0, 9.21, 10.031], [2.608, 6.528, 8.392], [8.281, 4.635, 10.307], [9.007, 10.452, 5.812], [4.192, 2.401, 11.171], [3.696, 5.021, 9.974], [6.45, 0.278, 10.008], [2.185, 1.252, 12.306], [3.49, 7.952, 6.272], [2.238, 5.636, 17.291], [10.351, 7.096, 13.675], [7.341, 10.147, 11.223], [2.396, 4.323, 18.244], [8.546, 9.016, 5.06], [1.883, 3.615, 11.505], [6.987, 0.029, 8.412], [0.841, 7.789, 6.916], [8.214, 6.169, 5.29], [1.482, 3.083, 5.686], [4.515, 7.328, 10.699], [5.705, 2.882, 11.395], [6.249, 7.796, 5.979], [5.566, 3.624, 6.934], [2.325, 5.178, 9.172], [9.135, 7.026, 11.378], [2.165, 1.885, 9.564], [2.477, 4.132, 6.454], [10.492, 2.224, 7.629], [7.159, 0.198, 13.912], [6.446, 1.901, 10.264], [2.613, 9.027, 9.69], [6.506, 6.256, 9.576], [5.664, 2.043, 7.247], [4.088, 3.887, 6.306], [4.992, 8.235, 8.306], [2.634, 2.227, 11.092], [6.736, 4.058, 5.886], [0.897, 5.264, 9.932], [9.41, 3.754, 5.703], [3.553, 0.363, 21.926], [3.871, 0.224, 19.815], [2.14, 5.619, 22.411], [8.284, 4.479, 17.934], [2.433, 8.971, 20.226], [8.761, 2.121, 23.891], [8.763, 9.117, 23.892], [2.576, 5.631, 20.417], [1.025, 0.37, 22.126], [6.276, 3.871, 22.126], [0.703, 9.12, 23.938], [1.416, 8.917, 18.417], [10.057, 0.369, 23.518], [5.743, 4.499, 11.115], [9.139, 0.115, 15.91], [2.141, 9.119, 22.411], [7.561, 5.573, 20.186], [8.762, 5.621, 23.893], [10.161, 8.014, 18.497], [9.074, 4.038, 19.81], [7.587, 2.244, 20.143], [0.781, 9.428, 16.563], [10.17, 5.6, 19.937], [7.73, 7.312, 18.202], [8.947, 7.172, 19.839], [8.868, 0.553, 19.879], [8.804, 7.364, 21.934], [3.511, 9.117, 23.884], [8.805, 0.365, 21.935], [0.703, 2.12, 23.939], [6.589, 6.64, 14.218], [5.224, 7.33, 18.205], [0.587, 5.308, 14.404], [6.277, 0.372, 22.126], [3.552, 3.867, 21.928], [1.024, 3.869, 22.123], [4.804, 7.369, 23.513], [10.128, 2.314, 19.65], [7.393, 9.12, 22.419], [2.139, 2.12, 22.411], [7.865, 9.106, 20.209], [5.951, 2.12, 23.939], [2.433, 7.109, 18.179], [3.687, 2.092, 14.698], [4.796, 2.029, 19.94], [4.804, 0.368, 23.511], [10.057, 3.869, 23.517], [3.683, 3.922, 19.733], [7.71, 0.374, 18.348], [1.026, 7.369, 22.125], [6.278, 7.371, 22.128], [6.298, 5.594, 18.332], [4.804, 3.869, 23.512], [5.951, 5.619, 23.94], [2.462, 0.284, 18.344], [3.811, 7.202, 19.838], [0.595, 1.858, 17.242], [7.391, 2.121, 22.418], [3.51, 2.118, 23.881], [3.512, 5.621, 23.883], [0.704, 5.618, 23.938], [10.057, 7.369, 23.517], [5.024, 5.221, 13.915], [6.414, 9.015, 18.498], [3.554, 7.365, 21.926], [5.191, 0.202, 18.201], [2.314, 6.255, 13.98], [8.802, 3.868, 21.935], [7.392, 5.62, 22.42], [5.951, 9.122, 23.939], [6.233, 1.91, 18.446], [0.184, 10.432, 19.304], [5.006, 9.02, 20.064], [6.54, 4.937, 16.097], [6.642, 1.767, 16.276], [4.983, 5.514, 19.908], [5.385, 3.745, 18.217], [0.894, 5.818, 16.407], [9.462, 4.153, 15.204], [1.114, 1.486, 18.906], [7.045, 9.239, 16.443], [5.478, 3.178, 14.722], [4.928, 7.537, 14.991], [3.819, 6.231, 14.76], [6.241, 2.642, 12.865], [8.284, 6.633, 15.542], [6.802, 8.22, 13.079], [1.045, 0.792, 14.544], [2.263, 2.107, 20.15], [2.158, 2.008, 13.921], [9.196, 8.309, 16.473], [7.364, 0.292, 15.638], [8.309, 4.912, 16.157], [0.352, 0.585, 16.063], [3.572, 5.509, 16.369]]}, "structure_after_r2SCAN": {"cell_angstrom": [10.5, 10.5, 29.0], "elements": "O O O Si O O Si O O Si Si Si O O Si Si O Si O Si O Si Si Si O O Si O Si O O O Si Si O O Si O O Si O O Si O O O O O O O O O O Si O Si Si O O Si O O O O O O O O Si O O O O Hf Hf O O O O O O O O Hf Hf O O Hf O O O Hf O O O O Hf Hf O O O O Hf O Hf O O O Hf O Hf Hf O O O O O Hf Hf Hf O O O Hf Hf O O Hf O Hf O O O Hf O Hf O O O O Hf O Hf O O O O O O O O Ge O Dy O Ge O O O O O Ge Dy Ge Ge Ge O", "tags": "01101111001111000100001000001101110101111011110100001100111001111000101021211221222121121211111111222211122221221211122112212211122222112112221111111111111111111111111", "positions_angstrom": [[9.99, 1.163, 5.257], [5.002, 9.991, 10.166], [9.044, 9.042, 12.982], [6.334, 0.602, 7.047], [10.455, 8.255, 9.176], [7.617, 5.273, 12.828], [8.641, 5.357, 11.629], [0.389, 0.137, 9.645], [8.33, 4.993, 7.75], [7.31, 4.896, 9.014], [0.562, 1.66, 9.082], [4.242, 8.6, 9.736], [0.711, 8.619, 11.574], [10.323, 2.687, 10.122], [10.016, 8.405, 7.638], [2.273, 7.023, 6.867], [2.165, 5.665, 5.969], [10.017, 7.861, 12.383], [5.89, 4.426, 8.333], [10.462, 2.546, 6.046], [2.137, 4.033, 8.038], [7.879, 7.685, 5.824], [5.126, 5.767, 10.316], [8.198, 4.75, 6.133], [9.816, 9.944, 7.137], [5.176, 10.099, 6.495], [4.969, 8.501, 6.717], [7.59, 0.715, 6.028], [7.473, 9.323, 12.588], [10.064, 4.525, 12.084], [8.616, 7.689, 7.261], [1.373, 3.192, 13.972], [0.509, 3.948, 10.856], [0.996, 9.155, 10.053], [2.608, 6.528, 8.392], [8.317, 4.54, 10.251], [9.007, 10.452, 5.812], [4.243, 2.351, 10.864], [3.715, 5.014, 9.968], [6.482, 0.188, 9.991], [2.307, 1.041, 12.025], [3.49, 7.952, 6.272], [2.138, 5.193, 16.889], [10.306, 7.022, 13.757], [7.409, 9.878, 11.066], [2.323, 3.869, 17.806], [8.546, 9.016, 5.06], [1.943, 3.467, 11.397], [6.987, 0.029, 8.412], [0.841, 7.789, 6.916], [8.214, 6.169, 5.29], [1.482, 3.083, 5.686], [4.539, 7.29, 10.698], [5.715, 2.798, 11.326], [6.249, 7.796, 5.979], [5.566, 3.624, 6.934], [2.347, 5.173, 9.164], [9.19, 6.868, 11.382], [2.173, 1.799, 9.373], [2.477, 4.132, 6.454], [10.492, 2.224, 7.629], [6.978, -0.052, 13.667], [6.582, 1.785, 10.334], [2.613, 8.981, 9.736], [6.547, 6.252, 9.606], [5.664, 2.043, 7.247], [4.088, 3.887, 6.306], [4.992, 8.235, 8.306], [2.699, 2.112, 10.878], [6.736, 4.058, 5.886], [0.927, 5.228, 9.953], [9.41, 3.754, 5.703], [3.443, -0.113, 21.492], [3.783, -0.27, 19.385], [2.031, 5.144, 21.977], [8.121, 3.958, 17.556], [2.305, 8.487, 19.782], [8.652, 1.645, 23.456], [8.654, 8.641, 23.457], [2.448, 5.164, 19.982], [0.916, -0.106, 21.691], [6.167, 3.395, 21.692], [0.594, 8.645, 23.503], [1.286, 8.468, 17.947], [9.948, -0.107, 23.084], [5.796, 4.413, 11.024], [9.067, -0.174, 15.592], [2.032, 8.643, 21.977], [7.48, 5.085, 19.809], [8.653, 5.145, 23.459], [9.999, 7.62, 17.918], [8.983, 3.589, 19.396], [7.484, 1.766, 19.748], [0.798, 9.121, 16.099], [10.073, 5.156, 19.42], [7.528, 6.786, 17.897], [8.864, 6.74, 19.354], [8.756, 0.081, 19.439], [8.695, 6.888, 21.499], [3.402, 8.641, 23.45], [8.696, -0.111, 21.5], [0.593, 1.644, 23.504], [6.426, 6.377, 14.051], [5.072, 6.858, 17.776], [0.487, 4.886, 14.123], [6.168, -0.104, 21.691], [3.442, 3.391, 21.493], [0.914, 3.394, 21.689], [4.695, 6.894, 23.078], [10.009, 1.843, 19.214], [7.283, 8.645, 21.984], [2.03, 1.645, 21.976], [7.776, 8.65, 19.773], [5.841, 1.644, 23.505], [2.333, 6.663, 17.743], [3.552, 1.636, 14.607], [4.676, 1.553, 19.561], [4.695, -0.107, 23.077], [9.948, 3.393, 23.083], [3.574, 3.454, 19.31], [7.588, -0.073, 17.923], [0.917, 6.893, 21.69], [6.168, 6.895, 21.693], [6.175, 5.145, 17.989], [4.695, 3.393, 23.078], [5.842, 5.143, 23.506], [2.362, -0.166, 17.953], [3.686, 6.746, 19.404], [0.604, 1.512, 16.836], [7.282, 1.645, 21.983], [3.4, 1.642, 23.447], [3.402, 5.145, 23.448], [0.595, 5.142, 23.503], [9.947, 6.893, 23.082], [4.91, 4.975, 13.586], [6.33, 8.527, 18.041], [3.444, 6.889, 21.492], [5.098, -0.261, 17.798], [2.137, 5.904, 13.54], [8.692, 3.392, 21.5], [7.282, 5.144, 21.985], [5.842, 8.646, 23.504], [6.114, 1.464, 18.093], [0.082, 9.984, 18.859], [4.916, 8.538, 19.642], [6.39, 4.621, 15.804], [6.524, 1.426, 15.987], [4.863, 5.056, 19.536], [5.221, 3.277, 17.814], [0.757, 5.408, 16.085], [9.322, 3.764, 14.865], [1.02, 1.042, 18.498], [7.031, 8.804, 16.01], [5.206, 2.955, 14.667], [4.694, 7.275, 14.701], [3.634, 5.953, 14.343], [6.062, 2.51, 12.842], [8.149, 6.246, 15.337], [6.725, 7.933, 12.886], [0.859, 0.484, 14.08], [2.139, 1.68, 19.747], [2.121, 1.644, 13.68], [9.361, 7.98, 15.63], [7.277, -0.044, 15.375], [8.177, 4.524, 15.829], [0.28, 0.275, 15.654], [3.407, 5.048, 15.878]]}, "notes_on_the_results": {"known_limit": "Where our DFT code holds a lanthanide's 4f shell in the core, it uses pslibrary's PAW files with an added f projector. That projector was set by agreement with VASP, so a repeat in VASP isn't wholly independent. "}, "run_times": ["melt and quench of 2 cells with the learned potential PET-MAD, 64 runs (167 atoms): 2,056 to 4,812 s each on 4 vCPUs (AMD EPYC, Intel Xeon).", "r²SCAN relaxation in our DFT code, 127 runs (167 atoms): 103 to 2,742 s each on 16 vCPUs (AMD EPYC, Intel Xeon).", "HSE06 single point in our DFT code, 4 runs (167 atoms): 572 to 2,752 s each on 16 vCPUs (AMD EPYC, Intel Xeon)."]}